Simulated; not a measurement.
{"formula": "CoPt3", "space_group": "Pmmm", "property": "optical response and colour of a metal", "method": {"name": "r²SCAN", "program": "dft", "known_error": "In our tests on 21 metals, its reflectance near 633 nm missed the measured one by 4 percentage points in the median, but by 19 to 28 in copper, TiN and AuAl₂, and in an earlier test by 38 in VN."}, "notes": ["The spectrum is that of independent particles, without local fields or spin–orbit coupling. The free electrons' damping isn't calculated, but taken as 0.1 eV. The transitions between bands are smeared by 0.1 eV, and their lifetimes, which would smooth peaks and dips, are left out.", "A reflectance is a flat surface's at normal incidence, and the colour is that of its mirror reflection in daylight. They and ε are means over polarisations. The film is free-standing and has that mean ε, and the sunlight is AM1.5G. The sphere is far smaller than the wavelength, and a value for a range is a mean over photon energy.", "These are the figures of the magnetic order that is given, and can change much with that order. The plasma energy and colour can be far off if the moments are false.", "The lowest plasmon is taken as the first energy at which ε₁ rises through zero with an ε₂ under 2, or under 5 if that zero is sharp.", "The remaining notes are on the crystal's structure and ground state.", "r²SCAN puts the magnetic metals Cr, Fe and Co too low in energy beside many of their compounds, so one that has been made can seem unstable, most of all where that element is among its competing phases.", "r²SCAN can give a metal moments that are too large, or that the real one lacks, and can choose the wrong order."], "structure": {"cell": {"a": 2.719, "b": 3.862, "c": 5.502}, "sites": [["Co", "1a", 0, 0, 0], ["Pt", "1c", 0, 0, 0.5], ["Pt", "2t", 0.5, 0.5, 0.2396]], "relaxed_in": "r²SCAN", "starting_structure": "a calculated one from the Alexandria database"}, "values": {"unscreened_plasma_energy_of_free_electrons_eV": 6.21, "least_unscreened_plasma_energy_over_polarisations_eV": 5.1, "polarisation_of_plasmon_and_onset": "along a", "lowest_plasmon_eV": null, "interband_onset_eV": null, "reflectance_percent": {"450 nm": 67, "550 nm": 70, "633 nm": 71, "650 nm": 71}, "permittivity_at_633_nm": {"ε1": -16, "ε2": 28}, "interband_ε2": {"0.5 eV": 95, "0.75 eV": 80, "1 eV": 64, "1.25 eV": 49, "1.5 eV": 39, "2 eV": 27, "3 eV": 12, "5 eV": 5.3}, "plasmonic_quality_−ε1/ε2_at_633_nm": 0.58, "colour_CIELAB": {"L*": 87, "a*": -1, "b*": 3, "C*": 3}, "sunlight_absorbed_by_an_opaque_piece_percent": 27, "daylight_through_a_10_nm_film_percent": 16, "width_of_hyperbolic_range_eV": 0.0, "absorption_of_a_small_sphere_in_water_um2_per_um3": {"400 to 700 nm": 12, "700 to 1350 nm": 2.7}, "mean_interband_ε2_from_800_to_2500_nm": 63}, "ground_state": {"method": "r²SCAN", "program": "dft", "energy_above_hull_meV_per_atom": 54, "magnetic_order": "ferromagnetic"}, "notes_on_the_results": {"notes": ["The free electrons' plasma energy is 6.21 eV (7.3 along a, 5.1 along b and 6.0 along c). The plasmon is given for light polarised along a, where the crystal conducts best. That polarisation's ε₁ first rises through zero at 6.37 eV, but with an ε₂ of 4.0 that is too damped to count as a plasmon. With such a loss a zero counts only if its width is under a fifth of its energy, and this one's width is 6.07 eV. That polarisation has no plasmon up to 24 eV.", "For light polarised along a, the ε₂ of the transitions between bands is already over 1 at 0.3 eV, the lowest energy that is looked at, so no onset is given.", "At 633 nm, depending on the polarisation, it reflects 73% along a, 69% along b and 70% along c, a contrast of 4 points.", "The absorption of a small sphere of it in water has no strong, clear peak between 0.5 and 5 eV, but rises to 100 μm² per μm³ by 5 eV. The sphere's plasmon needs ε₁ near −3.5 and a small ε₂.", "From 6.20 eV to 6.37 eV, ε₁ is negative for one polarisation and positive for another. But to count as hyperbolic it has to be larger in size than ε₂ in both, and no such range is 0.05 eV wide. Within that stretch it comes nearest at 6.28 eV, where ε is −0.19 + 3.8i along a, 0.04 + 3.8i along b and 0.19 + 3.9i along c.", "The remaining notes are on the crystal's structure and ground state.", "The crystal lies 54 meV per atom above another structure of this formula, a measured one (COD 1524398) in space group Pm-3m."]}, "run_times": {"this_property": ["r²SCAN single point with independent-particle optics (4 atoms, 3,456 k-points, 864-point k-mesh for the optics, 79 bands, k·p interpolation between the k-points, spin-polarised): 61 s on 16 vCPUs (Intel Xeon)."]}}